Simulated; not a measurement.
{"formula": "BaGa2SiS6", "space_group": "P1", "property": "orbital make-up of the electronic states", "method": {"name": "r²SCAN, with Löwdin's projections of the states", "program": "our DFT code", "known_error": "In our tests on 61 crystals, our DFT code and VASP agreed within 0.05 eV on a centre and 1 point on a share nine times in ten, but another choice of orbitals often changes a share by 10 to 60% of itself, and typically moves a centre by 0.1 eV, or by 0.3 for an early metal's d and 0.7 for a metal's p."}, "notes": ["Our DFT code projects the states on free atoms' orbitals, made orthogonal by Löwdin's method, and our own script averages over energy, so counts and shares are approximate.", "A shell's centre is the mean energy of the middle 80% of its filled states, over all its element's atoms, and its marks are the means around their 10% and 90% points. Its count includes its share of the bonds, so a formally empty shell has one too.", "Energies are from the valence-band top, and states are counted down to −17 eV. A shell may have gaps between its marks, so its centre is a mean and needn't be a level. Weight in a distant band can pull a mark far out, and the centre too.", "The shares of the highest filled and the lowest empty state are means over any states that are degenerate with them. Those within 0.3 eV can differ, since a flatter band nearby can outweigh that state.", "The rest of the states lies in shells that aren't named, such as most elements' outer s, or in no orbital, as between the atoms. Most metals' empty p shells aren't projected on, so their neighbours' counts and shares take in part of that weight.", "The empty d shell of Ba is projected on for the shares, and not for the counts.", "The d shell of Ba is wide enough to take in part of the neighbours' states, so its weight in the filled states can be too high.", "These states are calculated without spin–orbit coupling, which would split Ba 5p.", "The remaining notes are on the crystal's structure and ground state.", "The gap in r²SCAN is typically 20 to 30% too narrow, by our tests."], "values": {"filled_shells": {"Ba 5p": {"electrons_per_atom": 6.0, "centre_eV": -12.26, "lower_mark_eV": -12.7, "upper_mark_eV": -11.7}, "Ga 4s": {"electrons_per_atom": 1.0, "centre_eV": -7.25, "lower_mark_eV": -13.1, "upper_mark_eV": -3.7}, "Ga 4p": {"electrons_per_atom": 1.7, "centre_eV": null, "lower_mark_eV": null, "upper_mark_eV": -1.4}, "Si 3p": {"electrons_per_atom": 2.2, "centre_eV": null, "lower_mark_eV": null, "upper_mark_eV": -2.4}, "S 3p": {"electrons_per_atom": 4.7, "centre_eV": -2.0, "lower_mark_eV": -5.1, "upper_mark_eV": -0.4}}, "shares_within_0.3_eV_of_the_valence_band_top_percent": {"S 3p": 93, "Ba 5d": 3, "Ga 4p": 1, "the rest": 3}, "shares_within_0.3_eV_of_the_conduction_band_bottom_percent": {"Ba 5d": 29, "Ga 4p": 18, "S 3p": 13, "Ga 4s": 11, "Si 3p": 8, "the rest": 21}, "shares_of_the_highest_filled_state_percent": {"S 3p": 94, "Ba 5d": 3, "Ga 4p": 1, "the rest": 2}, "shares_of_the_lowest_empty_state_percent": {"Ba 5d": 32, "Ga 4p": 22, "S 3p": 10, "Si 3p": 9, "Ga 4s": 7, "the rest": 22}}, "structure": {"cell": {"a": 6.167, "b": 6.251, "c": 6.412, "alpha": 99.25, "beta": 104.03, "gamma": 98.06}, "sites": [["Ba", "1a", 0, 0, 0], ["Ga", "1a", 0.5269, 0.3882, 0.8246], ["Ga", "1a", 0.7881, 0.527, 0.418], ["Si", "1a", 0.3709, 0.8157, 0.5566], ["S", "1a", 0.1132, 0.5954, 0.2998], ["S", "1a", 0.2443, 0.1177, 0.5805], ["S", "1a", 0.4237, 0.7284, 0.8695], ["S", "1a", 0.5669, 0.2587, 0.1388], ["S", "1a", 0.6794, 0.8636, 0.4655], ["S", "1a", 0.8668, 0.4395, 0.7527]], "relaxed_in": "r²SCAN", "starting_structure": "a calculated one from the Materials Project"}, "ground_state": {"method": "r²SCAN", "program": "our DFT code", "energy_above_hull_meV_per_atom": 0, "magnetic_order": "none"}, "notes_on_the_results": {"notes": ["Part of Ga 4p lies far down, among the s bands, which pull its lower mark down to −12.8 eV, and can pull its centre too, which comes out at −5.79 eV, so neither is given as a value.", "Part of Si 3p lies far down, among the s bands, which pull its lower mark down to −12.6 eV, and can pull its centre too, which comes out at −6.48 eV, so neither is given as a value.", "The highest energy at which Ba 5p holds most of the states is −12.11 eV, with no empty range between that and the next filled states."]}, "run_times": {"this_property": ["Our DFT code, r²SCAN single point with density of states, 2 runs (10 atoms, 80 k-points, 810-point k-mesh for the density of states): 44 to 54 s each on 16 vCPUs (AMD EPYC).", "Of these, the runs added for the analysis of the shells (methods run: r²SCAN) used 14 vCPU-minutes.", "Of these, the runs added for the analysis of the band edges (methods run: r²SCAN) used 12 vCPU-minutes.", "A calculation may also rest on runs that weren't added for it."]}}